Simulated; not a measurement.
{"formula": "TlSrCuCl4", "space_group": "P2_1/m", "property": "orbital make-up of the electronic states", "method": {"name": "r²SCAN+rVV10, with Löwdin's projections of the states", "program": "our DFT code", "known_error": "In our tests on 61 crystals, our DFT code and VASP agreed within 0.05 eV on a centre and 1 point on a share nine times in ten, but another choice of orbitals often changes a share by 10 to 60% of itself, and typically moves a centre by 0.1 eV, or by 0.3 for an early metal's d and 0.7 for a metal's p."}, "notes": ["Our DFT code projects the states on free atoms' orbitals, made orthogonal by Löwdin's method, and our own script averages over energy, so counts and shares are approximate.", "A shell's centre is the mean energy of the middle 80% of its filled states, over all its element's atoms, and its marks are the means around their 10% and 90% points. Its count includes its share of the bonds, so a formally empty shell has one too.", "Energies are from the valence-band top, and states are counted down to −12 eV, or −17 for Tl 6s, Tl 6p and Cl 3p. A shell may have gaps between its marks, so its centre is a mean and needn't be a level. Weight in a distant band can pull a mark far out, and the centre too.", "The shares of the highest filled and the lowest empty state are means over any states that are degenerate with them. Those within 0.3 eV can differ, since a flatter band nearby can outweigh that state.", "The rest of the states lies in shells that aren't named, such as most elements' outer s, or in no orbital, as between the atoms. Most metals' empty p shells aren't projected on, so their neighbours' counts and shares take in part of that weight.", "The empty d shell of Sr is projected on for the shares, and not for the counts.", "The d shell of Sr is wide enough to take in part of the neighbours' states, so its weight in the filled states can be too high.", "These states are calculated without spin–orbit coupling, which would split Tl 6p.", "The remaining notes are on the crystal's structure and ground state.", "r²SCAN binds monovalent Cu in halides too weakly against divalent Cu and the metal, by 0.3 to 0.5 eV for each Cu atom in our tests against measurement. So it makes the real CuCl, CuBr and CuI unstable, and halides with less Cu too stable.", "r²SCAN+rVV10 puts Cu's and Ag's filled d levels too high, so such a compound's gap is typically 1 to 2 eV too narrow, and can close.", "With spin–orbit coupling a gap in r²SCAN+rVV10 is usually too narrow, so it needn't be nearer the real one than the gap without."], "values": {"filled_shells": {"Tl 6s": {"electrons_per_atom": 2.0, "centre_eV": -4.6, "lower_mark_eV": -6.1, "upper_mark_eV": -2.5}, "Tl 6p": {"electrons_per_atom": 0.7, "centre_eV": null, "lower_mark_eV": null, "upper_mark_eV": -2.0}, "Cu 3d": {"electrons_per_atom": 9.8, "centre_eV": -0.68, "lower_mark_eV": -3.2, "upper_mark_eV": -0.2}, "Cl 3p": {"electrons_per_atom": 5.6, "centre_eV": -3.71, "lower_mark_eV": -5.0, "upper_mark_eV": -2.2}}, "shares_within_0.3_eV_of_the_valence_band_top_percent": {"Cu 3d": 77, "Cl 3p": 20, "Sr 4d": 1, "the rest": 2}, "shares_within_0.3_eV_of_the_conduction_band_bottom_percent": {"Tl 6p": 71, "Cl 3p": 6, "Sr 4d": 5, "Cu 3d": 1, "the rest": 16}, "shares_of_the_highest_filled_state_percent": {"Cu 3d": 72, "Cl 3p": 26, "Sr 4d": 1, "the rest": 1}, "shares_of_the_lowest_empty_state_percent": {"Tl 6p": 73, "Cl 3p": 6, "Sr 4d": 5, "Cu 3d": 1, "the rest": 15}}, "structure": {"cell": {"a": 6.564, "b": 6.744, "c": 8.677, "beta": 110.32}, "sites": [["Tl", "2e", 0.2506, 0.25, 0.4371], ["Sr", "2e", 0.2637, 0.25, 0.9425], ["Cu", "2e", 0.7131, 0.25, 0.7939], ["Cl", "2e", 0.9084, 0.25, 0.6282], ["Cl", "2e", 0.9204, 0.25, 0.077], ["Cl", "4f", 0.4747, 0.5093, 0.773]], "relaxed_in": "r²SCAN+rVV10", "starting_structure": "a calculated one from the Alexandria database"}, "ground_state": {"method": "r²SCAN+rVV10", "program": "our DFT code", "energy_above_hull_meV_per_atom": 40, "magnetic_order": "none"}, "notes_on_the_results": {"notes": ["Part of Tl 6p lies far down, among the s bands, which pull its lower mark down to −15.7 eV, and can pull its centre too, which comes out at −6.05 eV, so neither is given as a value."]}, "run_times": {"this_property": ["Our DFT code, r²SCAN+rVV10 single point with density of states, 2 runs (14 atoms, 48 k-points, 567-point k-mesh for the density of states): 23 to 58 s each on 16 vCPUs.", "Of these, the runs added for the analysis of the shells (methods run: r²SCAN+rVV10) used 15 vCPU-minutes.", "Of these, the runs added for the analysis of the band edges (methods run: r²SCAN+rVV10) used 6.1 vCPU-minutes.", "A calculation may also rest on runs that weren't added for it."]}}